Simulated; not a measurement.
{"step": "Ta(NH3)Br3* → Ta(HBr)(NH2)Br2*", "face": "ε-TaN(10-11)", "about": "Part of a network of reactions for the thermal atomic layer deposition of TaN on itself. The slab was cut from the crystal at rev-vdW-DF2's lattice (a = 5.210, c = 2.913 Å), and is 9.2 Å thick, with its lowest 58% of atoms held and N outermost. In rev-vdW-DF2 it had the lowest surface energy of 12 endings with the film's own formula, of 4 low-index faces that aren't polar, each in its smallest cell. In rev-vdW-DF2's tests of this slab with Cl, CO and an adatom, a finer k-mesh than the energies' moved an energy of adsorption by up to 0.02 eV (0.7%), a wider cell (where the site was the same) by 0.006 eV (0.3%), and more held layers by 0.03 eV (1.1%), where the percentages are of those energies' mean size. Vibrations are taken on a rigid slab, so by the reduced mass the stretch of a bond to one of its N, other than H's, can be a quarter or more too low. The film is taken to be this form of the crystal, though it may grow in another, or be amorphous.", "method": "Plane-wave PAW DFT in our DFT code. rev-vdW-DF2 made the structures and vibrations, from starts that learned potentials proposed, and r²SCAN+rVV10, optB88-vdW and RPBE are single points on those structures. optB88-vdW is close kin to rev-vdW-DF2, so their agreement shows little, and RPBE has no dispersion, so it binds large fragments too weakly. A star marks what is adsorbed. Each fragment is alone in its cell on a clean face, where a film that grows is crowded and rough. Energies are electronic, with no zero-point energy unless they say so. The slab is Ta48N48, with its lowest 56 atoms held, in a cell of 1.12 nm² by 27.5 Å, with a dipole correction. Its k-mesh is 2×2 shifted for structures and 3×3 shifted for energies, which are extrapolated from a Gaussian smearing of 0.2 eV. Each energy had a search for lower electronic states. rev-vdW-DF2's also tested for a magnet, and the other methods have spin only where it found one. Wavenumbers are with the slab held still, so by the reduced mass the stretch of a bond to one of its atoms is too low, by up to about half where that atom is much the lighter. Reactants and products are each at their lowest found, and apart, from runs that aren't among those timed here. Atoms count as bonded within 1.22 times the sum of their covalent radii plus 0.1 Å, and hollows of different stacking aren't told apart.", "search": "The learned potential PET-MAD began 18 scans and 40 guesses with the bonds half made, and refined the lowest, which it also tried at 24 other places. Another learned potential climbed from 32 copies of the lowest tops. DFT tried 1 of the lowest paths, and a lower one may exist. Moves between sites and conformers are taken to be faster than the step. One calculator jumped between all these structures, which is the likely cause of any warning on its trajectory's energy.", "known_errors": ["Against 15 barriers of small molecules on Ru, Rh, Ir and NiAl, derived from measurements (three are those of functionals that match molecular beams, one of them RPBE), the mean absolute error was 0.41 eV (46% of the mean size) in rev-vdW-DF2, 0.50 (55%) in r²SCAN+rVV10, 0.35 (39%) in optB88-vdW and 0.16 (18%) in RPBE. On average rev-vdW-DF2 put the 7 from the gas 0.56 eV (77%) too low, the 5 splittings on the surface 0.29 eV (31%) too low and the 3 recombinations 0.28 eV (22%) too high. In rev-vdW-DF2, 29 differences between them of over 0.2 eV (0.87 on average) were 58% off, and 86% had the right sign. So rev-vdW-DF2 missed our pass mark (0.2 eV and 25%, with differences under 50% off and 85% right in sign). RPBE met it. Trends between faces are barely tested. No measured case had a halogen, a precursor or a large ligand, or was on Mo or a silicide.", "In all 26 whole reactions that were checked against tabulated enthalpies (of metal halides, carbonyls and RuO₄), all four methods put the way from the gaseous precursor to the film too far uphill, by a mean 1.6 to 1.9 eV a molecule (47% to 57% of the mean size). Their spread doesn't show this error, and how it's shared among the steps is unknown.", "A random 162 steps were searched again on PET-MAD alone, about three times as hard and from another seed. In rev-vdW-DF2 its top was over 0.1 eV lower (about 14% of a typical barrier) in 24, and that much higher in 11. Only 10 of the lower ones were converged saddles that lead to the products, and those were at most 0.5 eV lower.", "As a test of the program alone, VASP made r²SCAN+rVV10 single points on the same structures for 1099 steps of smaller fragments without spin. Its barriers differed from our DFT code's by a mean 0.004 eV (0.6% of their mean size), and by at most 0.03."], "outcome": "On the lowest proposed path DFT couldn't converge this step's saddle, so the barrier is only an estimate, which may be too high or too low. The top is no stationary point: DFT relaxed it with its reacting coordinates held where PET-MAD's path was highest, and with springs on any other bond within the adsorbate that was about to part. ", "reaction_energy_eV": {"rev-vdW-DF2": 1.46, "r²SCAN+rVV10": 1.61, "optB88-vdW": 1.43, "RPBE": 1.36, "range": "0.25 eV, 17% of their mean size (0.18 eV without RPBE)", "signs": "agree"}, "in_rev-vdW-DF2": {"apart": {"Ta(NH3)Br3*": "Ta to 2 N and 5 Ta; Br to 2 Ta; Br to 1 Ta (×2)", "Ta(HBr)(NH2)Br2*": "Ta to 1 N and 4 Ta; Br to 1 Ta (×2); N to 1 Ta"}, "at_the_top": {"bonds_to_the_slab_Å": {"Ta1–N(s)": [2.08, 2.11], "Ta1–Ta(s)": [2.62, 3.05, 3.52, 3.56, 3.58], "Br2–Ta(s)": [2.69, 3.03], "Br3–Ta(s)": [2.7], "N5–Ta(s)": [2.46]}, "own_bonds_Å": {"Ta1–Br2": 2.8, "Ta1–Br3": 2.72, "Ta1–Br4": 3.09, "Ta1–N5": 2.21, "Br4–H6": 1.53, "N5–H7": 1.02, "N5–H8": 1.03}, "bader_charge_e": -0.09, "bader_charges_e": {"Ta1": 1.7, "Br2": -0.6, "Br3": -0.59, "Br4": -0.3, "N5": -1.27, "H6": 0.22, "H7": 0.37, "H8": 0.38}, "work_function_eV": {"clean": 4.28, "with_it": 4.02}, "d_band_centre_of_the_bonded_atoms_when_clean_eV": 0.92, "largest_move_of_a_slab_atom_Å": 0.2, "wavenumbers_cm-1": "128i 29 41 49 72 77 104 114 123 143 155 165 170 195 420 491 551 613 707 840 1498 1580 3318 3422"}}, "run_times": ["a search for a fragment's poses with the learned potential PET-MAD (104 atoms): 810 s on 16 vCPUs (AMD EPYC).", "a search for a step's saddles with the learned potential PET-MAD (104 atoms): 1,139 s on 16 vCPUs (Intel Xeon).", "rev-vdW-DF2 search for a saddle and its ends in our DFT code, with the learned potential PET-MAD choosing the steps, 2 runs (104 atoms): 334 to 1,355 s each on 16 vCPUs (AMD EPYC).", "rev-vdW-DF2 relaxation of a slab in our DFT code (96 atoms): 72 s on 16 vCPUs (AMD EPYC).", "rev-vdW-DF2 single point on a slab in our DFT code, with a search for lower electronic states, 3 runs (96 to 104 atoms): 88 to 1,332 s each on 16 vCPUs (AMD EPYC, Intel Xeon).", "r²SCAN+rVV10 single point on a slab in our DFT code, with a search for lower electronic states, 2 runs (96 to 104 atoms): 280 to 313 s each on 16 vCPUs (AMD EPYC).", "optB88-vdW single point on a slab in our DFT code, with a search for lower electronic states, 2 runs (96 to 104 atoms): 126 to 127 s each on 16 vCPUs (AMD EPYC, Intel Xeon).", "RPBE single point on a slab in our DFT code, with a search for lower electronic states, 2 runs (96 to 104 atoms): 103 to 110 s each on 16 vCPUs (AMD EPYC, Intel Xeon).", "searches for saddles and their ends with a learned potential, and not DFT (104 atoms): 39 s on one shared H100.", "rev-vdW-DF2 force constants of an adsorbate by finite differences in our DFT code, 2 runs (104 atoms): 676 to 1,122 s each on 16 vCPUs (AMD EPYC, Intel Xeon)."]}